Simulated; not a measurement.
{"formula": "Sc12Ni6Au", "space_group": "Im-3", "property": "Bader charges", "method": {"name": "r²SCAN, with Bader's analysis of the density", "program": "our DFT code", "known_error": "In our tests on over 100 crystals, our DFT code's and VASP's mean charges of an element differed by 0.01 e in the median, and by about 0.3 e at most, in perchlorates, where our DFT code's match a calculation with all the electrons."}, "notes": ["A Bader charge is not an oxidation state: in a salt it's usually smaller, and in an alloy it also counts how the atoms share the space.", "Our own script averages the atoms' charges, and gives any maximum of the density on a bond between two like atoms of a non-metal or metalloid to those atoms.", "Electrons between the atoms, as in an electride, count as an atom's unless the density has a maximum there.", "The values leave out spin–orbit coupling."], "caution": "The crystal's structure or ground state is in some doubt; see the notes after the results.", "values": {"mean_charges_e": {"Sc": 1.28, "Ni": -1.87, "Au": -3.15}, "mean_basin_volumes_Å3": {"Sc": 13.7, "Ni": 23.8, "Au": 40.4}, "electrons_outside_the_atoms_per_formula_unit": 0.99}, "structure": {"cell": {"a": 8.932}, "sites": [["Sc", "24g", 0, 0.186, 0.2943], ["Ni", "12e", 0.1307, 0, 0.5], ["Au", "2a", 0, 0, 0]], "relaxed_in": "r²SCAN", "starting_structure": "a calculated one from the Alexandria database"}, "ground_state": {"method": "r²SCAN", "program": "our DFT code", "energy_above_hull_meV_per_atom": 38, "magnetic_order": "ferromagnetic", "kind_of_order_is_decided_in_this_method": false}, "notes_on_the_results": {"notes": ["The density has maxima away from the nuclei, whose 0.99 electrons per formula unit belong to no atom.", "The basins leave out 3% of the cell, where the density is under 0.001 electrons per bohr³ or belongs to no atom.", "The remaining notes are on the crystal's structure and ground state.", "The magnetic order is undecided, since a rougher run with opposed spins, which are slight within the atomic spheres, ended near or below parallel spins and wasn't followed up. DFT often gives a metal weak moments that the real one lacks, so this one's may not be real."]}, "run_times": {"this_property": ["Our DFT code, r²SCAN single point with Bader charges (19 atoms, 256 k-points, spin-polarised): 55 s on 16 vCPUs (Intel Xeon)."]}}